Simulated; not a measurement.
{"material": "amorphous Nb₀.₇Ga₀.₃O₂.₂ on Si", "family": "amorphous insulators on silicon, germanium and other cubic channels", "design": {"channel": "Si", "host": "Nb", "guest": "Ga", "share": 0.3, "nitrogen": 0}, "what": "one periodic stack of amorphous Nb₀.₇Ga₀.₃O₂.₂ and Si(001), with two interfaces", "formula": "Ga11Nb25O95Si88", "method": "A stack is periodic, with two abrupt interfaces on Si(001), and has no native oxide, interlayer, hydrogen or fixed charge. The insulator has just enough extra anions to take the electrons of the faces' cut bonds. The insulator was melted and quenched between the faces by the learned potential PET-MAD, with every mass set to 25 u, under restraints that keep the channel whole, its back bonds free of anions, the anions apart and the film unpolarised. Then r²SCAN relaxed it for up to about eight steps at one k-point, with the channel's inner planes held, and lined up the two sides by the potentials at their atoms. The insulator's edges are medians over 6 cells of the glass alone, which PET-MAD quenched and r²SCAN relaxed. They are from PBE0 with 1/ε∞ of exact exchange, in one snapshot of PET-MAD's zero-point and 300 K vibrations. The channel's edges are HSE06's at r²SCAN's lattice, with the valence edge raised as spin–orbit coupling raises r²SCAN's. The code is our DFT code, but for the channel's lattice and spin–orbit shift and the glass's ε∞, which are VASP's.", "check_against_measurements": {"summary": "This method failed its check, against internal photoemission from one group on 12 channels and photoemission from seven groups on silicon. Between channels, a change in the insulator's conduction edge over the channel's valence edge was 0.68 eV off (root mean square), where 0.5 was allowed and predicting no change gives 0.70. A change of insulator was 0.69 eV off for electrons, against 0.64, and 0.87 for holes, against 0.92. Without silica, both were about twice as far off as predicting no change. Against internal photoemission, the conduction edges of insulators other than silica lay 0.5 eV too low on silicon, on average, and 0.5 eV too high on germanium. Barriers for holes were 0.7 eV too high on average, and Al₂O₃'s and HfO₂'s on silicon 0.9 to 2.3 eV too high. Nine of the alloy channels weren't compared, SiGe among them. The channel's gap, which the barrier for electrons subtracts, is unchecked, as are the density, the permittivity and the bonds.", "properties": {}}, "caveats": ["The potential feels no long-range field, and it sets where the ions near the interface end up, and so the interface's dipole. Melting eight pairs again in r²SCAN moved their mean barriers by up to 0.7 eV, and the standard errors leave that out.", "A stack has a gap if r²SCAN gives it over 0.3 eV at its one k-point. The others are averaged in, and the mean is unsound if they are the majority.", "By our own rule, a cell is partly crystallised if its cations' strongest Bragg peak is over half a perfect crystal's. Glassy ones have 0.15 to 0.4 of it, and some lie between.", "The hybrid's gaps of these glasses can miss those of real films by about 2 eV either way. Silica's is 9.9 eV against a measured 8.9 (Afanas'ev and Stesmans, 2000)."], "this_stack": {"electron_barrier_ev": 0.679, "hole_barrier_ev": 3.872, "r2scan_gap_at_one_k_point_ev": 0.595}, "mean_of_all_stacks": {"electron_barrier_ev": 0.532, "hole_barrier_ev": 4.018, "percent_with_a_gap": 50.0}, "partly_crystallised": false, "strongest_bragg_peak_of_the_cations": 0.306, "mean_atom_of_the_channel_faces": {"bonds_to_insulator_anions": 2.0, "bonds_to_insulator_cations": 0.0, "bonds_along_the_face": 0.0, "share_with_under_four_bonds": 0.0}, "largest_force_left_ev_angstrom": 0.665, "quench_ps": 15.0, "structure_from_learned_potential": {"lattice_angstrom": [[10.88, 0.0, 0.0], [0.0, 10.88, 0.0], [0.0, 0.0, 33.098]], "sites_fractional": [["Si", 0.9827, 0.9664, 0.4079], ["Si", 0.2684, 0.2748, 0.4168], ["Si", 0.9645, 0.4786, 0.4181], ["Si", 0.2689, 0.7772, 0.408], ["Si", 0.4803, 0.9818, 0.4147], ["Si", 0.7634, 0.2693, 0.4086], ["Si", 0.4763, 0.4803, 0.4062], ["Si", 0.7683, 0.7685, 0.4117], ["Si", 0.1185, 0.3768, 0.3761], ["Si", 0.3722, 0.1276, 0.3739], ["Si", 0.1255, 0.8726, 0.3651], ["Si", 0.3695, 0.6263, 0.3689], ["Si", 0.6245, 0.3759, 0.3674], ["Si", 0.8788, 0.1247, 0.3717], ["Si", 0.6245, 0.8783, 0.3722], ["Si", 0.873, 0.6218, 0.372], ["Si", 0.0034, 0.2507, 0.3307], ["Si", 0.2521, 0.0057, 0.3288], ["Si", 0.9976, 0.7431, 0.3283], ["Si", 0.2422, 0.4978, 0.3303], ["Si", 0.4975, 0.246, 0.3294], ["Si", 0.7499, 0.0017, 0.33], ["Si", 0.5016, 0.7511, 0.3297], ["Si", 0.7499, 0.5028, 0.3284], ["Si", 0.125, 0.125, 0.2876], ["Si", 0.375, 0.375, 0.2876], ["Si", 0.125, 0.625, 0.2876], ["Si", 0.375, 0.875, 0.2876], ["Si", 0.625, 0.125, 0.2876], ["Si", 0.875, 0.375, 0.2876], ["Si", 0.625, 0.625, 0.2876], ["Si", 0.875, 0.875, 0.2876], ["Si", 0.0, 0.0, 0.2465], ["Si", 0.25, 0.25, 0.2465], ["Si", 0.0, 0.5, 0.2465], ["Si", 0.25, 0.75, 0.2465], ["Si", 0.5, 0.0, 0.2465], ["Si", 0.75, 0.25, 0.2465], ["Si", 0.5, 0.5, 0.2465], ["Si", 0.75, 0.75, 0.2465], ["Si", 0.125, 0.375, 0.2054], ["Si", 0.375, 0.125, 0.2054], ["Si", 0.125, 0.875, 0.2054], ["Si", 0.375, 0.625, 0.2054], ["Si", 0.625, 0.375, 0.2054], ["Si", 0.875, 0.125, 0.2054], ["Si", 0.625, 0.875, 0.2054], ["Si", 0.875, 0.625, 0.2054], ["Si", 0.0, 0.25, 0.1644], ["Si", 0.25, 0.0, 0.1644], ["Si", 0.0, 0.75, 0.1644], ["Si", 0.25, 0.5, 0.1644], ["Si", 0.5, 0.25, 0.1644], ["Si", 0.75, 0.0, 0.1644], ["Si", 0.5, 0.75, 0.1644], ["Si", 0.75, 0.5, 0.1644], ["Si", 0.125, 0.125, 0.1233], ["Si", 0.375, 0.375, 0.1233], ["Si", 0.125, 0.625, 0.1233], ["Si", 0.375, 0.875, 0.1233], ["Si", 0.625, 0.125, 0.1233], ["Si", 0.875, 0.375, 0.1233], ["Si", 0.625, 0.625, 0.1233], ["Si", 0.875, 0.875, 0.1233], ["Si", 0.0048, 0.9922, 0.0834], ["Si", 0.2511, 0.2507, 0.0831], ["Si", 0.9981, 0.5016, 0.0821], ["Si", 0.2511, 0.75, 0.0812], ["Si", 0.5008, 0.0016, 0.0806], ["Si", 0.7466, 0.2525, 0.0819], ["Si", 0.5005, 0.501, 0.0822], ["Si", 0.7494, 0.7533, 0.0815], ["Si", 0.1266, 0.3774, 0.0433], ["Si", 0.3761, 0.1304, 0.0404], ["Si", 0.1267, 0.87, 0.0387], ["Si", 0.3792, 0.6286, 0.0407], ["Si", 0.6266, 0.381, 0.0394], ["Si", 0.8774, 0.1212, 0.0467], ["Si", 0.6299, 0.8831, 0.0386], ["Si", 0.8728, 0.6239, 0.0407], ["Si", 0.0151, 0.2285, 0.0078], ["Si", 0.2254, 0.0285, 0.0022], ["Si", 0.976, 0.7635, 0.9986], ["Si", 0.2656, 0.4858, 0.0024], ["Si", 0.4742, 0.284, 0.0005], ["Si", 0.7853, 0.99, 0.9994], ["Si", 0.5241, 0.7362, 0.0001], ["Si", 0.7297, 0.5267, 0.9974], ["O", 0.7448, 0.6503, 0.741], ["O", 0.6191, 0.8962, 0.721], ["O", 0.7786, 0.0439, 0.9528], ["Nb", 0.2216, 0.8944, 0.7095], ["O", 0.4779, 0.4931, 0.5885], ["Ga", 0.1445, 0.4326, 0.7319], ["Nb", 0.5194, 0.0402, 0.7238], ["O", 0.1956, 0.755, 0.4504], ["O", 0.1415, 0.0699, 0.6887], ["O", 0.9302, 0.4368, 0.5346], ["O", 0.0638, 0.9905, 0.5301], ["Ga", 0.6896, 0.5033, 0.7768], ["O", 0.5452, 0.0561, 0.5362], ["Ga", 0.4967, 0.8746, 0.9138], ["O", 0.5333, 0.5428, 0.4466], ["O", 0.1167, 0.6448, 0.8848], ["O", 0.211, 0.1665, 0.9012], ["Nb", 0.1229, 0.8705, 0.4882], ["Ga", 0.3169, 0.8049, 0.6177], ["O", 0.2026, 0.9292, 0.6085], ["O", 0.7603, 0.4714, 0.6701], ["O", 0.0239, 0.5188, 0.7056], ["O", 0.478, 0.2726, 0.8672], ["O", 0.2306, 0.4033, 0.8797], ["O", 0.1047, 0.9926, 0.7626], ["Nb", 0.4567, 0.3698, 0.719], ["O", 0.9554, 0.8726, 0.611], ["O", 0.8512, 0.6609, 0.8799], ["O", 0.2099, 0.2595, 0.8236], ["O", 0.3667, 0.3819, 0.9884], ["O", 0.6883, 0.5283, 0.5188], ["O", 0.0153, 0.3955, 0.906], ["Nb", 0.5961, 0.634, 0.49], ["O", 0.8742, 0.8713, 0.4226], ["Ga", 0.3049, 0.2662, 0.5101], ["Ga", 0.7723, 0.3902, 0.5419], ["O", 0.9737, 0.3133, 0.8305], ["O", 0.4826, 0.7235, 0.7722], ["O", 0.1529, 0.5941, 0.5344], ["O", 0.7148, 0.8793, 0.6053], ["O", 0.7505, 0.2548, 0.9085], ["O", 0.6736, 0.6436, 0.6162], ["Nb", 0.1052, 0.2714, 0.8692], ["Nb", 0.1433, 0.8765, 0.807], ["O", 0.7144, 0.0909, 0.8557], ["Nb", 0.584, 0.199, 0.9048], ["O", 0.2653, 0.7574, 0.8269], ["O", 0.1176, 0.1292, 0.9917], ["O", 0.8741, 0.6902, 0.6606], ["Nb", 0.2221, 0.9928, 0.9027], ["O", 0.5996, 0.7833, 0.882], ["Ga", 0.6393, 0.7754, 0.7573], ["O", 0.3562, 0.9041, 0.8868], ["O", 0.053, 0.1193, 0.609], ["O", 0.9742, 0.1393, 0.8872], ["O", 0.2766, 0.9862, 0.9585], ["O", 0.7229, 0.2472, 0.5193], ["O", 0.8902, 0.6645, 0.5638], ["O", 0.714, 0.1451, 0.6023], ["O", 0.0496, 0.2899, 0.7492], ["Nb", 0.5963, 0.1697, 0.4929], ["O", 0.7215, 0.357, 0.8095], ["O", 0.5291, 0.251, 0.9551], ["O", 0.3255, 0.8214, 0.6727], ["Nb", 0.3614, 0.3539, 0.8314], ["O", 0.8787, 0.8756, 0.9934], ["O", 0.2287, 0.5387, 0.7668], ["O", 0.0715, 0.8534, 0.6833], ["Nb", 0.3389, 0.6494, 0.7909], ["O", 0.0107, 0.8079, 0.8315], ["Nb", 0.8574, 0.5638, 0.7014], ["O", 0.2889, 0.8979, 0.5144], ["Nb", 0.1585, 0.05, 0.5708], ["Nb", 0.0145, 0.9848, 0.6485], ["Ga", 0.7115, 0.0376, 0.8019], ["O", 0.7149, 0.7078, 0.4533], ["O", 0.9981, 0.7679, 0.5005], ["O", 0.2848, 0.3649, 0.7103], ["O", 0.5124, 0.4295, 0.668], ["O", 0.7216, 0.8627, 0.8026], ["O", 0.4707, 0.2766, 0.4963], ["Nb", 0.6174, 0.4847, 0.6244], ["Nb", 0.7051, 0.0285, 0.6361], ["O", 0.8371, 0.4385, 0.7503], ["O", 0.6251, 0.6308, 0.9877], ["O", 0.7802, 0.4852, 0.9538], ["O", 0.4692, 0.7991, 0.9604], ["O", 0.5534, 0.037, 0.9133], ["O", 0.7155, 0.3892, 0.5934], ["Nb", 0.9977, 0.5873, 0.5186], ["O", 0.375, 0.3806, 0.4215], ["O", 0.1824, 0.9989, 0.842], ["O", 0.5187, 0.0233, 0.4602], ["O", 0.8619, 0.0352, 0.6678], ["O", 0.6791, 0.1998, 0.4417], ["O", 0.2827, 0.6531, 0.5997], ["O", 0.3964, 0.5263, 0.8284], ["O", 0.3525, 0.0096, 0.7285], ["O", 0.6835, 0.6182, 0.8189], ["Nb", 0.8313, 0.058, 0.8973], ["O", 0.0693, 0.9839, 0.4487], ["O", 0.8432, 0.8931, 0.8828], ["O", 0.8605, 0.3709, 0.4275], ["O", 0.9277, 0.2719, 0.9724], ["O", 0.4292, 0.6184, 0.5168], ["O", 0.0009, 0.5409, 0.4611], ["O", 0.2007, 0.5441, 0.9632], ["Ga", 0.1482, 0.5069, 0.914], ["O", 0.5445, 0.4843, 0.7498], ["Nb", 0.3388, 0.5475, 0.5583], ["Nb", 0.8655, 0.3001, 0.7875], ["Ga", 0.8671, 0.3622, 0.9322], ["O", 0.5762, 0.8011, 0.5117], ["O", 0.8342, 0.1331, 0.7785], ["Nb", 0.7299, 0.7481, 0.8502], ["O", 0.5662, 0.0638, 0.7781], ["O", 0.0772, 0.9047, 0.9106], ["O", 0.5587, 0.049, 0.6651], ["O", 0.5337, 0.2202, 0.7174], ["O", 0.4094, 0.3153, 0.7821], ["O", 0.2804, 0.1452, 0.5483], ["O", 0.2784, 0.396, 0.5429], ["O", 0.9898, 0.7141, 0.952], ["Ga", 0.1017, 0.1398, 0.7367], ["Nb", 0.9945, 0.753, 0.8953], ["O", 0.229, 0.2358, 0.4622], ["Nb", 0.8251, 0.7434, 0.6082], ["Nb", 0.4588, 0.9093, 0.5313], ["O", 0.3792, 0.8713, 0.4214], ["O", 0.2236, 0.79, 0.7547], ["O", 0.44, 0.8636, 0.5839]]}, "structure_after_r2scan": {"lattice_angstrom": [[10.88, 0.0, 0.0], [0.0, 10.88, 0.0], [0.0, 0.0, 33.098]], "sites_fractional": [["Si", 0.9801, 0.9665, 0.4051], ["Si", 0.2677, 0.2771, 0.4148], ["Si", 0.9579, 0.4761, 0.4179], ["Si", 0.262, 0.7759, 0.4058], ["Si", 0.4684, 0.9835, 0.4153], ["Si", 0.7628, 0.2632, 0.407], ["Si", 0.4778, 0.4786, 0.4054], ["Si", 0.7645, 0.7715, 0.4115], ["Si", 0.1153, 0.3789, 0.3763], ["Si", 0.3686, 0.1286, 0.3733], ["Si", 0.122, 0.8716, 0.3631], ["Si", 0.37, 0.6259, 0.3692], ["Si", 0.6231, 0.3722, 0.367], ["Si", 0.8791, 0.1247, 0.3698], ["Si", 0.6194, 0.8821, 0.3737], ["Si", 0.8676, 0.6212, 0.3728], ["Si", 0.0038, 0.2518, 0.3299], ["Si", 0.2512, 0.0048, 0.328], ["Si", 0.9938, 0.7399, 0.3279], ["Si", 0.2423, 0.4977, 0.3302], ["Si", 0.4961, 0.2444, 0.3287], ["Si", 0.7478, 0.0002, 0.3298], ["Si", 0.5012, 0.7521, 0.3298], ["Si", 0.7484, 0.5008, 0.3283], ["Si", 0.125, 0.125, 0.2876], ["Si", 0.375, 0.375, 0.2876], ["Si", 0.125, 0.625, 0.2876], ["Si", 0.375, 0.875, 0.2876], ["Si", 0.625, 0.125, 0.2876], ["Si", 0.875, 0.375, 0.2876], ["Si", 0.625, 0.625, 0.2876], ["Si", 0.875, 0.875, 0.2876], ["Si", 0.0, 0.0, 0.2465], ["Si", 0.25, 0.25, 0.2465], ["Si", 0.0, 0.5, 0.2465], ["Si", 0.25, 0.75, 0.2465], ["Si", 0.5, 0.0, 0.2465], ["Si", 0.75, 0.25, 0.2465], ["Si", 0.5, 0.5, 0.2465], ["Si", 0.75, 0.75, 0.2465], ["Si", 0.125, 0.375, 0.2054], ["Si", 0.375, 0.125, 0.2054], ["Si", 0.125, 0.875, 0.2054], ["Si", 0.375, 0.625, 0.2054], ["Si", 0.625, 0.375, 0.2054], ["Si", 0.875, 0.125, 0.2054], ["Si", 0.625, 0.875, 0.2054], ["Si", 0.875, 0.625, 0.2054], ["Si", 0.0, 0.25, 0.1644], ["Si", 0.25, 0.0, 0.1644], ["Si", 0.0, 0.75, 0.1644], ["Si", 0.25, 0.5, 0.1644], ["Si", 0.5, 0.25, 0.1644], ["Si", 0.75, 0.0, 0.1644], ["Si", 0.5, 0.75, 0.1644], ["Si", 0.75, 0.5, 0.1644], ["Si", 0.125, 0.125, 0.1233], ["Si", 0.375, 0.375, 0.1233], ["Si", 0.125, 0.625, 0.1233], ["Si", 0.375, 0.875, 0.1233], ["Si", 0.625, 0.125, 0.1233], ["Si", 0.875, 0.375, 0.1233], ["Si", 0.625, 0.625, 0.1233], ["Si", 0.875, 0.875, 0.1233], ["Si", 0.0043, 0.9915, 0.0828], ["Si", 0.2511, 0.2501, 0.0829], ["Si", 0.9999, 0.5004, 0.0817], ["Si", 0.2521, 0.7483, 0.081], ["Si", 0.5027, 0.9998, 0.0809], ["Si", 0.7485, 0.2504, 0.0818], ["Si", 0.5016, 0.4998, 0.0821], ["Si", 0.7523, 0.7517, 0.0812], ["Si", 0.1264, 0.3753, 0.0421], ["Si", 0.3779, 0.1282, 0.0407], ["Si", 0.1281, 0.8687, 0.038], ["Si", 0.3799, 0.6262, 0.0402], ["Si", 0.629, 0.379, 0.0394], ["Si", 0.877, 0.1196, 0.0451], ["Si", 0.6314, 0.8806, 0.0385], ["Si", 0.8763, 0.6233, 0.0394], ["Si", 0.018, 0.2239, 0.0065], ["Si", 0.229, 0.0265, 0.0024], ["Si", 0.9782, 0.7648, 0.9971], ["Si", 0.2684, 0.4821, 0.002], ["Si", 0.4757, 0.2817, 0.0014], ["Si", 0.7843, 0.9862, 0.9985], ["Si", 0.5281, 0.7311, 0.0007], ["Si", 0.7325, 0.5235, 0.9973], ["O", 0.7537, 0.6355, 0.7404], ["O", 0.639, 0.8779, 0.7155], ["O", 0.7685, 0.0391, 0.9512], ["Nb", 0.2477, 0.8974, 0.7051], ["O", 0.4734, 0.4844, 0.5891], ["Ga", 0.1502, 0.423, 0.7272], ["Nb", 0.5604, 0.0331, 0.7164], ["O", 0.1823, 0.7523, 0.4473], ["O", 0.1755, 0.0744, 0.6837], ["O", 0.9235, 0.4446, 0.5389], ["O", 0.0579, 0.0037, 0.5257], ["Ga", 0.7005, 0.4887, 0.7758], ["O", 0.5733, 0.0528, 0.5332], ["Ga", 0.5045, 0.8634, 0.9135], ["O", 0.5452, 0.5356, 0.4455], ["O", 0.1289, 0.6431, 0.8835], ["O", 0.2163, 0.159, 0.8993], ["Nb", 0.1137, 0.8694, 0.4847], ["Ga", 0.3154, 0.8009, 0.6108], ["O", 0.1803, 0.9027, 0.601], ["O", 0.7589, 0.4608, 0.6693], ["O", 0.0307, 0.5037, 0.6996], ["O", 0.4856, 0.2723, 0.8689], ["O", 0.2373, 0.3982, 0.8794], ["O", 0.1571, 0.0056, 0.7582], ["Nb", 0.4558, 0.3573, 0.7216], ["O", 0.9254, 0.8961, 0.619], ["O", 0.8693, 0.6557, 0.8749], ["O", 0.2166, 0.2565, 0.8234], ["O", 0.37, 0.3791, 0.9872], ["O", 0.6861, 0.5422, 0.5218], ["O", 0.0199, 0.3926, 0.9048], ["Nb", 0.592, 0.6351, 0.4887], ["O", 0.8735, 0.8717, 0.4218], ["Ga", 0.3158, 0.2565, 0.5063], ["Ga", 0.7648, 0.3998, 0.5442], ["O", 0.9843, 0.3084, 0.8289], ["O", 0.4986, 0.7175, 0.7699], ["O", 0.1541, 0.5787, 0.5319], ["O", 0.7034, 0.8688, 0.6058], ["O", 0.7543, 0.2479, 0.9072], ["O", 0.6748, 0.629, 0.6164], ["Nb", 0.1095, 0.2663, 0.8694], ["Nb", 0.1695, 0.8803, 0.8034], ["O", 0.7205, 0.0788, 0.8554], ["Nb", 0.5873, 0.1918, 0.9063], ["O", 0.2786, 0.7481, 0.8215], ["O", 0.1229, 0.1267, 0.9907], ["O", 0.8723, 0.6853, 0.6627], ["Nb", 0.2367, 0.9841, 0.9027], ["O", 0.612, 0.7746, 0.8823], ["Ga", 0.6555, 0.7657, 0.7548], ["O", 0.3582, 0.8764, 0.8883], ["O", 0.0981, 0.1198, 0.6023], ["O", 0.9776, 0.1357, 0.8853], ["O", 0.2824, 0.9833, 0.9585], ["O", 0.7265, 0.2653, 0.515], ["O", 0.899, 0.6726, 0.5675], ["O", 0.7765, 0.1221, 0.5904], ["O", 0.0545, 0.2841, 0.7473], ["Nb", 0.6069, 0.1729, 0.4915], ["O", 0.7368, 0.34, 0.8053], ["O", 0.5342, 0.2413, 0.9568], ["O", 0.3382, 0.8212, 0.665], ["Nb", 0.3671, 0.3469, 0.8323], ["O", 0.8808, 0.8758, 0.9895], ["O", 0.2596, 0.5337, 0.752], ["O", 0.0952, 0.8624, 0.6797], ["Nb", 0.3529, 0.6433, 0.7843], ["O", 0.0347, 0.8181, 0.8286], ["Nb", 0.8624, 0.5485, 0.6997], ["O", 0.2669, 0.8922, 0.5143], ["Nb", 0.1784, 0.0325, 0.5615], ["Nb", 0.0495, 0.9999, 0.645], ["Ga", 0.7295, 0.0265, 0.802], ["O", 0.7121, 0.7162, 0.4545], ["O", 0.9937, 0.7658, 0.5017], ["O", 0.2753, 0.3124, 0.7142], ["O", 0.5001, 0.4276, 0.6703], ["O", 0.7339, 0.8507, 0.801], ["O", 0.4794, 0.2788, 0.4933], ["Nb", 0.6075, 0.4741, 0.6256], ["Nb", 0.7698, 0.021, 0.6294], ["O", 0.849, 0.4286, 0.7485], ["O", 0.6286, 0.6272, 0.9865], ["O", 0.7854, 0.4796, 0.954], ["O", 0.4734, 0.7943, 0.9608], ["O", 0.5442, 0.0307, 0.9099], ["O", 0.7001, 0.3725, 0.5942], ["Nb", 0.9961, 0.5864, 0.5189], ["O", 0.374, 0.3828, 0.4215], ["O", 0.2155, 0.9933, 0.8401], ["O", 0.493, 0.0269, 0.4624], ["O", 0.9129, 0.0779, 0.6654], ["O", 0.6846, 0.1796, 0.4391], ["O", 0.2872, 0.647, 0.5948], ["O", 0.3914, 0.5185, 0.8238], ["O", 0.3927, 0.0053, 0.7162], ["O", 0.6911, 0.6059, 0.8184], ["Nb", 0.8372, 0.051, 0.897], ["O", 0.0669, 0.9872, 0.4456], ["O", 0.852, 0.8864, 0.8813], ["O", 0.8553, 0.3668, 0.4273], ["O", 0.9354, 0.2579, 0.9684], ["O", 0.4265, 0.5927, 0.5139], ["O", 0.9911, 0.5365, 0.462], ["O", 0.2039, 0.5406, 0.9624], ["Ga", 0.1541, 0.5035, 0.913], ["O", 0.5501, 0.4706, 0.7508], ["Nb", 0.3353, 0.5309, 0.5556], ["Nb", 0.8845, 0.2849, 0.7844], ["Ga", 0.8703, 0.3566, 0.9316], ["O", 0.5378, 0.801, 0.5064], ["O", 0.8566, 0.1161, 0.7799], ["Nb", 0.7382, 0.7373, 0.8489], ["O", 0.5973, 0.0547, 0.7712], ["O", 0.0849, 0.9087, 0.9073], ["O", 0.6396, 0.0679, 0.6654], ["O", 0.5455, 0.2223, 0.7164], ["O", 0.4178, 0.3017, 0.7836], ["O", 0.3166, 0.1124, 0.5376], ["O", 0.279, 0.3728, 0.5436], ["O", 0.9977, 0.7175, 0.9497], ["Ga", 0.153, 0.1568, 0.732], ["Nb", 0.0071, 0.7527, 0.893], ["O", 0.2296, 0.2337, 0.4601], ["Nb", 0.8185, 0.7392, 0.6109], ["Nb", 0.4497, 0.9341, 0.5247], ["O", 0.3685, 0.8717, 0.4212], ["O", 0.2465, 0.7898, 0.7498], ["O", 0.4222, 0.8885, 0.5773]]}, "definitions": "The barrier for holes is the channel's valence edge less the insulator's, and that for electrons is the insulator's conduction edge less the channel's. By our own rule, the glass's valence edge passes over one filled level for every 20 anions, which in oxides usually puts it 0.2 to 0.7 eV under the highest, and with nitrogen can put it further. Its conduction edge passes over up to as many empty levels that are spread over fewer than ten atoms.", "run_times": ["r²SCAN and HSE06 on the channel's crystal in our DFT code (8 atoms): 26 s on 16 vCPUs (Intel Xeon).", "melt, quench and vibrations of the glass with PET-MAD, 6 runs (96 atoms): 2,056 to 3,158 s each on 4 vCPUs (AMD EPYC).", "r²SCAN relaxation of the glass in our DFT code, 6 runs (96 atoms): 209 to 588 s each on 16 vCPUs (AMD EPYC, Intel Xeon).", "levels of the glass in our DFT code, once with HSE06 and twice with dielectric-dependent PBE0, 6 runs (96 atoms): 271 to 577 s each on 16 vCPUs (AMD EPYC, Intel Xeon).", "melt and quench of the insulator on the channel with PET-MAD, 10 runs (219 atoms): 1,063 to 1,536 s each on 16 vCPUs (AMD EPYC).", "r²SCAN relaxation of the stack in our DFT code, 10 runs (219 atoms): 153 to 436 s each on 16 vCPUs (AMD EPYC, Intel Xeon)."]}